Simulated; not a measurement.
{"formula": "Mg14MnZn", "space_group": "Amm2", "property": "Bader charges", "method": {"name": "r²SCAN, with Bader's analysis of the density", "program": "our DFT code", "known_error": "In our tests on over 100 crystals, our DFT code's and VASP's mean charges of an element differed by 0.01 e in the median, and by about 0.3 e at most, in perchlorates, where our DFT code's match a calculation with all the electrons."}, "notes": ["A Bader charge is not an oxidation state: in a salt it's usually smaller, and in an alloy it also counts how the atoms share the space.", "Our own script averages the atoms' charges, and gives any maximum of the density on a bond between two like atoms of a non-metal or metalloid to those atoms.", "Electrons between the atoms, as in an electride, count as an atom's unless the density has a maximum there.", "The remaining notes are on the crystal's structure and ground state.", "r²SCAN can give a metal moments that are too large, or that the real one lacks, and can choose the wrong order."], "caution": "Some of these results are doubtful; see the notes after them.", "values": {"mean_charges_e": {"Mg": null, "Mn": -3.39, "Zn": -2.75}, "mean_basin_volumes_Å3": {"Mg": 13.3, "Mn": 51.9, "Zn": 43.7}, "electrons_outside_the_atoms_per_formula_unit": null}, "structure": {"cell": {"a": 10.043, "b": 6.281, "c": 10.814}, "sites": [["Mg", "2a", 0, 0, 0.0007], ["Mg", "2a", 0, 0, 0.5], ["Mg", "4c", 0.255, 0, 0.167], ["Mg", "4c", 0.2524, 0, 0.6665], ["Mg", "4d", 0, 0.2507, 0.7524], ["Mg", "4e", 0.5, 0.2476, 0.7474], ["Mg", "8f", 0.2633, 0.2498, 0.4214], ["Mn", "2b", 0.5, 0, 0.5032], ["Zn", "2b", 0.5, 0, 0.0007]], "relaxed_in": "r²SCAN", "starting_structure": "a calculated one from the Alexandria database"}, "ground_state": {"method": "r²SCAN", "program": "our DFT code", "energy_above_hull_meV_per_atom": 43, "magnetic_order": "ferromagnetic"}, "notes_on_the_results": {"notes": ["The density has maxima away from the nuclei, whose 6.00 electrons per formula unit belong to no atom.", "Some are so faint that a small change of the density could remove them. Mg has +0.87 e with them and about +0.44 without, so its charge is not settled.", "The basins leave out 17% of the cell, where the density is under 0.001 electrons per bohr³ or belongs to no atom."]}, "run_times": {"this_property": ["Our DFT code, r²SCAN single point with Bader charges (16 atoms, 768 k-points, spin-polarised): 2.9 min on 16 vCPUs (Intel Xeon)."]}}